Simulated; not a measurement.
{"formula": "Cu3Zn3Ga", "space_group": "Cmmm", "property": "relaxed structure and formation energy", "method": {"name": "r²SCAN", "program": "dft", "known_error": "On alloys and other crystals with few anions or none in our tests, it missed measured formation enthalpies by 0.05 eV per atom and volumes by 1.5% on average. Its competing phases and elements may have used any of our builds. Put on one zero, their energies agreed within 0.13 meV per atom in nine of ten, but about one magnetic run in fifty ended in another state."}, "notes": ["A learned potential took the relaxation's first steps, and DFT finished it. No distortion of lower symmetry was looked for, except any that an order of spins or orbitals brings, so the crystal may be unstable against one.", "The hull is built from a list of measured and predicted phases of these elements, in the same method. Most of those were relaxed by a learned potential and then loosely by DFT, which in a few left the potential's cell as it was.", "In our tests the cohesive energies of 22 transition metals missed by 0.4 eV per atom on average, and a compound carries its elements' errors in proportion.", "The states at the Fermi level are averaged over about 0.1 eV.", "A label such as Cu1 counts that element's sites, in the structure's order.", "The formation energy is relative to fcc Cu, hcp Zn and α-Ga.", "Our list of phases has no other structure of this formula, so none was compared."], "values": {"formation_energy_eV_per_atom": -0.066, "energy_above_hull_meV_per_atom": 57, "cohesive_energy_eV_per_atom": 2.77, "band_gap_eV": 0.0, "states_at_fermi_level_per_eV_per_atom": 0.24, "unenhanced_sommerfeld_coefficient_mJ_per_K2_per_mol_of_atoms": 0.58, "density_g_per_cm3": 8.0, "volume_Å3_per_atom": 13.54, "magnetic_order": "none", "dimensions_of_bonding": 3, "is_polar": false, "nearest_neighbours_Å": {"Cu–Ga": 2.49, "Cu–Zn": 2.49}, "neighbours": {"Cu1": "2 Ga at 2.61 Å, 6 Zn (2 at 2.61, 2 at 2.62 and 2 at 2.63 Å) and 6 Cu (1 at 2.68, 1 at 2.81 and 4 at 2.94 Å)", "Cu2": "6 Zn (4 at 2.49 and 2 at 2.50 Å), 2 Ga at 2.49 Å and 4 Cu (1 at 2.74, 1 at 2.75 and 2 at 2.94 Å) [cuboctahedron]", "Zn1": "6 Cu (4 at 2.49 and 2 at 2.61 Å) and 4 Zn (2 at 2.75 and 2 at 2.76 Å)", "Zn2": "6 Cu (4 at 2.50 and 2 at 2.63 Å), 2 Ga at 2.69 Å and 2 Zn at 2.75 Å", "Zn3": "6 Cu (4 at 2.49 and 2 at 2.62 Å), 2 Ga at 2.75 Å and 2 Zn at 2.76 Å", "Ga": "6 Cu (4 at 2.49 and 2 at 2.61 Å) and 4 Zn (2 at 2.69 and 2 at 2.75 Å)"}, "shortest_distances_of_other_pairs_Å": {"Ga–Ga": 3.84}, "lowest_mixture_of_other_formulas": [{"formula": "Cu5Zn8", "space_group": "I-43m", "share_of_atoms": 0.649, "formation_energy_eV_per_atom": -0.126, "structure_is_from": "the Materials Project"}, {"formula": "Cu10Ga7", "space_group": "C2/m", "share_of_atoms": 0.205, "formation_energy_eV_per_atom": -0.121, "structure_is_by_analogy": true}, {"formula": "Cu2ZnGa2", "space_group": "P-3m1", "share_of_atoms": 0.146, "formation_energy_eV_per_atom": -0.12, "structure_is_by_analogy": true}], "energy_above_that_mixture_meV_per_atom": 57}, "structure": {"cell": {"a": 8.294, "b": 8.322, "c": 5.494}, "sites": [["Cu", "4k", 0, 0, 0.256], ["Cu", "8m", 0.25, 0.25, 0.2496], ["Zn", "4g", 0.2651, 0, 0], ["Zn", "4h", 0.2726, 0, 0.5], ["Zn", "4i", 0, 0.2655, 0], ["Ga", "4j", 0, 0.269, 0.5]], "relaxed_in": "r²SCAN", "before_relaxation": {"source": "a calculated one from the Alexandria database", "space_group": "Cmmm", "cell": {"a": 8.282, "b": 8.304, "c": 5.788}, "sites": [["Cu", "4k", 0, 0, 0.2586], ["Cu", "8m", 0.25, 0.25, 0.2485], ["Zn", "4g", 0.2649, 0, 0], ["Zn", "4h", 0.2712, 0, 0.5], ["Zn", "4i", 0, 0.2646, 0], ["Ga", "4j", 0, 0.2686, 0.5]]}}, "notes_on_the_results": {"notes": ["No lower state came from starting with parallel spins."]}, "run_times": {"relaxation_and_ground_state": ["The learned potential PET-MAD, first guess at the structure, which DFT may not use (14 atoms): 23 s on 4 vCPUs (Intel Xeon).", "r²SCAN single point, 4 runs (14 atoms): from 22 s (48 k-points, spin-polarised) to 49 s (180 k-points, spin-polarised, light settings) on 4 vCPUs (Intel Xeon), summing to 2.4 min.", "r²SCAN single point (14 atoms, 432 k-points): 29 s on 16 vCPUs (Intel Xeon).", "r²SCAN relaxation (14 atoms, 200 k-points, 6 steps): 16 s on 16 vCPUs (Intel Xeon).", "r²SCAN single point with band energies (14 atoms, 250 k-points, bands at 185 k-points): 22 s on 16 vCPUs (Intel Xeon).", "Together these used 29 vCPU-minutes."]}}